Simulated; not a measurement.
{"formula": "BaMnS2", "space_group": "Cmcm", "property": "phonon spectrum", "method": {"name": "harmonic phonons by finite displacements in r²SCAN+rVV10", "program": "The DFT code for the forces and phonopy 4.13 for the interpolation, with our own scripts for the force constants and sums", "known_error": "In our tests of r²SCAN on magnetic insulators, mostly with a U, the highest optical frequency at Γ, without any longitudinal shift, was typically 1% from the measured one and at worst 35% (17 crystals), and the entropy, which lacks the spins' part, up to 22% too low (4)."}, "notes": ["The force constants are from frozen waves at 12 distinct wavevectors, on a superlattice that is at least 13 Å across.", "In its magnetic state the force constants repeat in a cell 2 times the primitive one, in which modes are counted.", "The LO–TO splitting is from Born charges and ε∞ found by perturbation theory with PBEsol+U, on the crystal as relaxed in PBEsol+U, with a U of 3.9 eV on Mn, so the longitudinal modes and the highest frequency are less sure than the rest.", "The modes are counted in a larger cell than the crystal's primitive one, and each wave holds several of the crystal's own. So Γ, the zone's boundary and a wave that doubles the cell are here the larger cell's, and no frequency counts as the crystal's value at one of those.", "The sums over the modes are given whether or not the crystal survives to each temperature, and leave out anharmonicity, thermal expansion and the spins' part.", "An instability between the calculated wavevectors could be missed, as could a weak one to a uniform strain.", "The Debye temperature is that of a Debye spectrum with the same mean frequency, and can lie far from the usual one, which rests on the sound waves.", "The dispersion's lines are in the reciprocal axes of the conventional cell, and run from Γ up to the wave that doubles the cell in which modes are counted, so each point also has the modes that are folded onto it. A point with * is interpolated, which is least sure for the lowest branches, and can make a real mode imaginary. At ζ = 0 the longitudinal modes have their shift for that direction. The moments make some equivalent directions unlike. Each line is only one of those, and its indices don't say which.", "Wavevectors q are in the reciprocal axes of the conventional cell.", "The remaining notes are on the crystal's structure and ground state.", "A non-collinear magnetic order, of which none was calculated, may be lower.", "Without a U, the gap in r²SCAN+rVV10 of a compound with moments on an open d shell can be several times too narrow.", "r²SCAN+rVV10 can choose the wrong magnetic order, or give one to a crystal that really has none."], "caution": "Some of these results are doubtful; see the notes after them.", "values": {"has_imaginary_modes": null, "highest_frequency_cm-1": 412, "dispersion_in_the_larger_cell_cm-1": {"(ζ, 0, 0)": {"ζ = 0": [0, 0, 0, 9, 27, 62, 65, 66, 69, 71, 79, 80, 80, 87, 89, 96, 102, 103, 103, 108, 119, 123, 127, 142, 143, 144, 163, 167, 167, 178, 180, 191, 193, 194, 224, 229, 250, 262, 264, 287, 301, 305, 306, 353, 353, 353, 399, 407], "ζ = 1/4": [40, 43, 53, 56, 57, 60, 62, 72, 73, 82, 84, 84, 95, 97, 104, 112, 116, 117, 118, 121, 133, 134, 136, 140, 161, 161, 165, 166, 170, 173, 183, 190, 192, 197, 221, 222, 244, 245, 256, 265, 312, 318, 318, 343, 353, 353, 394, 397], "ζ = 1/2": [40, 40, 58, 58, 75, 75, 84, 84, 93, 93, 93, 93, 100, 100, 106, 106, 115, 115, 122, 122, 142, 142, 158, 158, 164, 164, 174, 174, 181, 181, 188, 189, 200, 200, 214, 214, 251, 251, 252, 252, 312, 313, 325, 325, 353, 353, 389, 389]}, "(0, ζ, 0)": {"ζ = 0": [0, 0, 0, 9, 27, 62, 65, 66, 69, 71, 79, 80, 80, 87, 89, 96, 100, 103, 103, 108, 119, 123, 140, 142, 143, 144, 163, 163, 167, 167, 178, 180, 193, 194, 229, 245, 262, 264, 281, 287, 301, 302, 305, 306, 353, 353, 407, 412], "ζ = 1/4*": [8, 9, 19, 28, 30, 53, 53, 70, 70, 75, 79, 80, 81, 86, 87, 92, 100, 102, 103, 110, 121, 130, 138, 140, 143, 144, 163, 163, 167, 167, 179, 180, 193, 194, 231, 242, 263, 264, 281, 285, 301, 302, 305, 306, 353, 353, 407, 411], "ζ = 1/2": [10, 10, 37, 37, 40, 40, 55, 55, 70, 70, 78, 78, 84, 84, 97, 97, 98, 98, 102, 102, 132, 132, 136, 136, 144, 144, 163, 163, 167, 167, 180, 180, 194, 194, 235, 235, 264, 264, 282, 282, 301, 301, 306, 306, 353, 353, 408, 408]}, "(0, 0, ζ)": {"ζ = 0": [0, 0, 0, 9, 61, 62, 65, 66, 69, 71, 79, 80, 80, 87, 89, 97, 100, 103, 103, 108, 123, 123, 127, 142, 143, 144, 163, 163, 167, 178, 180, 193, 194, 200, 224, 229, 250, 262, 264, 287, 301, 302, 305, 306, 353, 383, 399, 407], "ζ = 1/4*": [20, 30, 40, 45, 60, 65, 65, 68, 70, 72, 73, 74, 89, 89, 95, 99, 100, 101, 103, 110, 120, 128, 137, 139, 147, 148, 161, 161, 174, 177, 182, 184, 189, 206, 223, 225, 249, 258, 262, 277, 302, 303, 304, 306, 365, 385, 396, 400], "ζ = 1/2": [44, 44, 55, 55, 57, 57, 69, 69, 71, 71, 72, 72, 92, 92, 96, 96, 101, 101, 109, 109, 132, 132, 139, 139, 155, 155, 155, 155, 172, 172, 178, 178, 207, 207, 216, 216, 251, 251, 265, 265, 304, 304, 304, 304, 384, 384, 389, 389]}}, "density_of_states": {"bin_width_cm-1": 25, "percent_of_modes": [0, 4, 11, 15, 12, 8, 9, 13, 4, 3, 6, 0, 7, 1, 3, 4, 0]}, "mean_frequency_cm-1": 171, "mean_frequency_by_element_cm-1": {"Ba": 85, "Mn": 176, "S": 211}, "debye_temperature_of_the_mean_frequency_K": 328, "widest_gap_cm-1": 14, "branch_groups": [{"branches": 40, "range_cm-1": [0, 287], "kinetic_energy_percent": {"S": 44, "Ba": 30, "Mn": 26}}, {"branches": 8, "range_cm-1": [301, 412], "kinetic_energy_percent": {"S": 81, "Mn": 18}}], "zero_point_energy_meV_per_atom": 31.8, "vibrational_free_energy_meV_per_atom": {"50 K": 31, "100 K": 26, "200 K": 6, "298 K": -25, "600 K": -164, "1000 K": -407}, "vibrational_entropy_J_per_K_mol_atoms": {"50 K": 4.6, "100 K": 12.9, "200 K": 26.0, "298 K": 35.0, "600 K": 51.8, "1000 K": 64.4}, "isochoric_heat_capacity_J_per_K_mol_atoms": {"50 K": 8.3, "100 K": 15.8, "200 K": 21.5, "298 K": 23.2, "600 K": 24.5, "1000 K": 24.8}, "isochoric_specific_heat_at_298_K_J_per_g_K": 0.362, "mean_on_site_force_constant_N_per_m": {"Ba": 70, "Mn": 122, "S": 103}, "rms_displacement_along_one_axis_at_298_K_Å": null, "rms_displacement_along_one_axis_at_0_K_Å": null, "rms_displacement_by_axis_at_298_K_Å": null}, "structure": {"cell": {"a": 4.102, "b": 13.968, "c": 6.96}, "sites": [["Ba", "4c", 0, 0.3761, 0.25], ["Mn", "4c", 0, 0.1127, 0.25], ["S", "4a", 0, 0, 0], ["S", "4c", 0, 0.701, 0.25]], "relaxed_in": "r²SCAN+rVV10", "starting_structure": "a calculated one from the Materials Project"}, "ground_state": {"method": "r²SCAN+rVV10", "program": "dft", "energy_above_hull_meV_per_atom": 0, "magnetic_order": "antiferromagnetic"}, "notes_on_the_results": {"notes": ["At Γ the optical modes are at 9, 27, 62, 65, 66, 69, 71, 79, 80, 80, 87, 89, 96, 100, 103, 103, 108, 119, 123, 127, 142, 143, 144, 163, 163, 167, 167, 178, 180, 193, 194, 224, 229, 250, 262, 264, 287, 301, 302, 305, 306, 353, 353, 399 and 407 cm⁻¹. That is without the field of a longitudinal wave, with which the highest is 412 cm⁻¹.", "On the zone's boundary, where a wave doubles the cell, the lowest mode at each point is 10 cm⁻¹ at q = (0, 1/2, 0), 40 cm⁻¹ at q = (1/2, 0, 0), 40 cm⁻¹ at q = (1/2, 1/2, 0), 44 cm⁻¹ at q = (0, 0, 1/2), 46 cm⁻¹ at q = (0, 1/2, 1/2), 54 cm⁻¹ at q = (1/2, 1/2, 1/2) and 54 cm⁻¹ at q = (1/2, 0, 1/2). The softest has 75% of its kinetic energy on Ba, 14% on S and 11% on Mn, and moves the atoms mostly along c. Ba moves furthest.", "A mode at Γ or on the zone's boundary is too soft, beside the calculation's noise, to be sure of its frequency or that it's real, so the displacements are unsettled and may be far off, and the sums at 50 to 200 K are less sure than the rest.", "The forces are those of its calculated antiferromagnetic order at 0 K.", "The remaining notes are on the crystal's structure and ground state.", "The crystal's relaxation began in space group Pnma with 16 atoms in the primitive cell, and ended within 0.03 Å of the higher symmetry of space group Cmcm."]}, "run_times": {"this_property": ["r²SCAN+rVV10 single point, 109 runs (spin-polarised): from 28 s (32 atoms, 32 k-points) to 2.9 min (64 atoms, 16 k-points) on 16 vCPUs (AMD EPYC), summing to 1.9 h.", "r²SCAN+rVV10 single point, 48 runs (64 atoms, 16 k-points, spin-polarised): 60 s to 4.1 min each on 16 vCPUs, summing to 1.9 h.", "PBEsol+U single point, 2 runs (32 atoms, spin-polarised): 16 s (18 k-points) and 21 s (48 k-points) on 16 vCPUs (AMD EPYC).", "PBEsol+U relaxation (32 atoms, 18 k-points, spin-polarised, 9 steps): 40 s on 16 vCPUs (AMD EPYC).", "PBEsol+U single point with band energies, 2 runs (32 atoms, 48 k-points, spin-polarised): 25 s (bands at 5 k-points) and 52 s (bands at 46 k-points) on 16 vCPUs (AMD EPYC).", "PBEsol+U DFPT permittivity and Born charges with their ground state (32 atoms, 24 k-points, 48-point k-mesh for the field's response in a reduced basis, spin-polarised): 9.9 min on 32 vCPUs (AMD EPYC).", "phonopy, phonon spectrum and thermal properties from given force constants (16 atoms): 4 s on 4 vCPUs (AMD EPYC).", "phonopy, phonon density of states from given force constants (16 atoms): 3 s on 4 vCPUs (AMD EPYC).", "phonopy, phonon dispersion from given force constants (16 atoms): 2 s on 4 vCPUs (AMD EPYC).", "Together these used 67 vCPU-hours."]}}